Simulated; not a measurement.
{"formula": "Rb2Tl2ZnF6", "space_group": "C2/m", "property": "band gap", "method": {"name": "HSE06, without phonons or spin–orbit coupling, but for the values that name the coupling", "program": "dft", "known_error": "In our tests on ten halides of Tl or Pb, HSE06 without spin–orbit coupling missed the measured gap by 0.3 eV on average, either way."}, "notes": ["HSE06's band edges were sought on its k-mesh, at points where the ground state's bands lie at or near their edges, and where its own levels pointed to a narrower gap. So a place that symmetry doesn't fix is usually taken from those bands, and is only rough.", "The change that spin–orbit coupling makes to the gap is from HSE06 made self-consistent with it.", "In our tests on five halides of Tl or Pb, HSE06's gap with the coupling was 0.4 to 1.0 eV narrower than the measured one.", "Coordinates of k are in the reciprocal axes of the conventional cell."], "values": {"band_gap_eV": 4.7, "gap_type": "indirect", "valence_top_at": "Γ", "conduction_bottom_at": "near k = (0.25, 1, 0)", "least_direct_gap_eV": 5.09, "least_direct_gap_at": "zone-boundary point k = (0, 1, 0.5)", "band_gap_with_spin_orbit_eV": 4.55, "least_direct_gap_with_spin_orbit_eV": 4.9}, "structure": {"cell": {"a": 6.796, "b": 11.216, "c": 6.248, "beta": 104.93}, "sites": [["Rb", "4g", 0, 0.3444, 0], ["Tl", "4h", 0, 0.1654, 0.5], ["Zn", "2a", 0, 0, 0], ["F", "4i", 0.1758, 0, 0.756], ["F", "8j", 0.1752, 0.129, 0.1769]], "relaxed_in": "r²SCAN", "starting_structure": "a calculated one from the Alexandria database"}, "ground_state": {"method": "r²SCAN", "program": "dft", "energy_above_hull_meV_per_atom": 83, "band_gap_eV": 4.02, "band_gap_with_spin_orbit_eV": 3.86, "magnetic_order": "none"}, "run_times": {"this_property": ["HSE06 single point with band energies, 2 runs (11 atoms, 3×3×3 k-mesh): 10 s (bands at 3 k-points) and 15 s (bands at 8 k-points) on 16 vCPUs (Intel Xeon).", "HSE06+SOC single point with band energies (11 atoms, 3×3×3 k-mesh, bands at 3 k-points): 71 s on 16 vCPUs (Intel Xeon).", "Together these used 26 vCPU-minutes."]}}